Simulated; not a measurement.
{"material": "amorphous SiO₂/largely crystalline HfO₂ with an oxide layer of Tb", "family": "dipole layers between amorphous silica and largely crystalline hafnia", "design": {"dopant": "Tb", "codopant": null, "share": 50}, "added_cations_1e14_per_cm2": {"Tb": 7.26}, "method": "Learned potentials made this structure. NEP89 quenched the two films, and PET-MAD relaxed them, and then, with every mass set to 25 u, melted the middle of the stack at 5000 K, held it at 3200 K for 4.5 ps, cooled it to 1400 K in 9 ps and then to 100 K, and relaxed it. r²SCAN in our DFT code at 500 eV (PAW, Γ point, dipole correction) then relaxed it for up to 12 steps, towards 0.12 eV/Å. Atoms tagged 0 stayed where the potentials put them, and those tagged 2 moved as one body. The undoped stacks' and crystalline oxides' values were calculated beforehand in our DFT code, with the same PAW files. A threshold shift is the vacuum step of a blank, which is the same stack with a layer of HfO₂, less this stack's. The learned potential is poor for open 4f shells, so it melted Y in place of Tb, and only the DFT relaxation tells the two apart. There Tb is trivalent, with its 4f electrons held in the core, so their levels are left out of the gap.", "check_against_measurements": "This method missed its check: for six elements, differences between mean shifts were 0.32 V off, where 0.25 was allowed and predicting no change gives 0.44. That supports a large change's direction, and not its size. The other quantities are unchecked. No measured shift was compared for Tb.", "limits": "There is no silicon channel, gate metal or fixed charge, and the layer was put at the interface by hand. The potentials have no explicit long-range electrostatics. PET-MAD's energies favour large dipoles more than r²SCAN's do, so it probably exaggerates differences between layers. The slab's free faces can set its gap. The melt's height is fixed by an assumed volume for each oxide, which the added thickness mostly repeats.", "note": "This is one small glass. Its step scatters from glass to glass by 0.6 to 1.2 V, depending on the layer, so only the mean of many is a prediction. A state's shares are as our DFT code divides it among the atoms, and another division would give other shares.", "caution": "Some of these results are doubtful; see the notes after them.", "zero_of_the_shifts": "The blank only adds HfO₂ to HfO₂, which should shift nothing, yet its vacuum step lies 0.26 ± 0.05 V from that of the stack with no layer, for an unknown cause. So the zero of these shifts is unsure by about that much, and those from the blank were mostly more negative than the measured ones.", "threshold_shift_of_all_cells_V": {"mean": -0.387, "standard_error": 0.08, "cells": 128, "mean_from_the_stack_with_no_layer": -0.123}, "r2SCAN": {"vacuum_step_hafnia_less_silica_eV": -0.835, "slab_gap_eV": 4.183, "highest_filled_state_shares": {"O": 0.96, "Si": 0.0, "Hf": 0.04, "Tb": 0.0}, "lowest_empty_state_shares": {"O": 0.48, "Si": 0.01, "Hf": 0.47, "Tb": 0.03}, "threshold_shift_V": -0.846, "largest_force_left_eV_per_angstrom": 0.326, "dopants": {"Tb": {"effective_coordination_number": 5.19, "oxygen_bond_angstrom": 2.261, "share_of_its_oxygens_on_Si": 0.46, "share_of_its_oxygens_on_Hf": 0.57}}, "Si_O_Si_bridges": 41, "oxygens_on_one_Si": 14, "O_O_bonds": 0}, "structure_from_the_learned_potentials": {"cell_angstrom": [10.5, 10.5, 30.0], "elements": "O O Si O O Si O Si Si O O O Si O O O O O O O O O O Si O O O O O Si Si O Si Si O O O O Si O O O O Si Si O Si Si Si O O Si Si O Si O O O Si O O O Si O Si O O Si O O O Si O O Hf O O O Hf O Hf O O O O O O Hf O O Hf O O O O O Hf O Hf O Hf O Hf O Hf Hf O Hf Hf Hf O Hf O O Hf O O Hf O Hf O Hf O O O O O O O O Hf Hf O Hf O O O O Hf O Hf O O O Tb O Tb Tb Tb O O O O Tb O Tb O O Tb O O Tb O O", "tags": "10111001000001111011110001100110010111100010001010000010110100100001101012122121121112211211112112221122221222212121212211221221111211122221121211111111111111111111", "positions_angstrom": [[6.682, 6.976, 11.439], [4.267, 9.809, 9.063], [1.714, 2.507, 10.541], [9.995, 3.3, 13.704], [2.364, 2.767, 12.008], [1.011, 0.326, 7.016], [6.202, 9.382, 7.143], [7.963, 10.474, 12.621], [4.406, 6.244, 7.484], [1.91, 1.123, 5.914], [3.037, 5.492, 7.875], [6.726, 3.792, 5.455], [10.164, 8.204, 6.903], [1.091, 6.533, 10.404], [2.186, 7.694, 17.493], [1.551, 10.078, 13.441], [8.863, 3.971, 11.44], [7.624, 4.59, 7.873], [2.422, 9.436, 10.914], [6.295, 8.396, 17.902], [2.654, 1.321, 10.054], [0.174, 2.056, 11.023], [8.337, 10.475, 8.133], [10.288, 6.881, 9.444], [7.386, 8.302, 9.182], [1.758, 3.801, 9.593], [7.98, 9.323, 11.491], [5.408, 3.419, 7.737], [9.9, 5.67, 8.439], [2.512, 9.162, 12.539], [5.255, 9.591, 14.17], [10.489, 1.35, 7.721], [3.357, 1.663, 6.441], [1.342, 6.31, 12.008], [8.288, 2.269, 6.801], [10.478, 5.747, 12.697], [2.536, 5.262, 12.394], [4.7, 3.893, 13.07], [7.736, 7.923, 10.712], [9.252, 4.658, 5.951], [2.946, 2.609, 7.722], [0.332, 9.541, 6.29], [4.046, 9.404, 13.053], [2.288, 4.052, 8.05], [7.985, 3.82, 6.483], [8.599, 2.178, 9.437], [9.016, 2.408, 10.954], [4.647, 9.438, 7.522], [2.802, 10.283, 9.59], [0.233, 6.815, 6.268], [1.908, 10.267, 8.24], [6.268, 4.406, 8.726], [8.918, 1.454, 8.04], [4.84, 5.424, 6.119], [1.607, 9.12, 17.965], [10.433, 8.205, 8.517], [0.424, 1.194, 15.5], [6.352, 3.91, 10.22], [7.622, 9.087, 7.796], [9.147, 7.113, 10.564], [4.16, 0.255, 6.669], [5.475, 5.844, 8.693], [9.409, 4.545, 12.922], [4.175, 7.852, 7.275], [10.364, 5.351, 6.906], [8.543, 8.26, 6.744], [1.026, 4.237, 7.049], [3.065, 3.87, 13.023], [4.198, 9.724, 19.011], [4.233, 2.712, 5.525], [9.297, 10.434, 13.506], [5.255, 3.833, 6.14], [2.277, 4.745, 17.178], [6.702, 0.826, 24.485], [6.026, 2.579, 20.4], [6.705, 4.326, 24.495], [1.451, 0.824, 24.485], [8.927, 0.684, 18.961], [2.746, 9.566, 24.116], [0.023, 7.806, 20.903], [4.309, 6.129, 20.408], [9.472, 2.574, 22.726], [8.188, 8.797, 19.67], [4.215, 2.712, 19.377], [9.323, 2.739, 17.497], [9.143, 7.826, 24.537], [6.75, 6.072, 22.533], [3.965, 4.126, 17.852], [4.768, 5.885, 18.52], [6.747, 9.576, 22.528], [0.83, 6.243, 16.863], [10.43, 0.971, 20.896], [4.819, 0.246, 15.327], [5.743, 0.657, 20.869], [6.751, 2.582, 22.531], [10.475, 6.191, 18.612], [7.95, 1.131, 17.164], [1.499, 6.07, 22.533], [2.749, 2.57, 24.119], [6.703, 7.827, 24.486], [6.27, 9.446, 19.611], [7.585, 6.157, 16.688], [7.998, 9.572, 24.111], [4.219, 9.568, 22.726], [0.085, 0.824, 23.011], [7.999, 2.572, 24.115], [5.362, 4.427, 20.97], [7.999, 6.073, 24.118], [2.747, 6.068, 24.121], [0.084, 7.823, 23.012], [3.892, 7.82, 24.543], [4.251, 0.378, 17.295], [3.897, 4.318, 24.545], [2.684, 7.346, 20.496], [5.333, 7.82, 23.015], [2.948, 0.882, 20.976], [4.221, 6.07, 22.732], [9.656, 2.484, 19.583], [1.45, 7.82, 24.488], [0.088, 4.323, 23.016], [1.593, 9.562, 19.547], [9.997, 9.658, 20.012], [9.143, 0.82, 24.536], [9.47, 9.574, 22.72], [8.424, 9.947, 16.307], [3.891, 0.815, 24.539], [1.501, 2.58, 22.532], [5.508, 8.204, 14.909], [6.203, 0.692, 18.139], [5.083, 4.53, 16.227], [3.214, 9.442, 20.734], [5.338, 4.322, 23.019], [10.184, 7.54, 15.89], [2.321, 2.667, 20.5], [2.736, 4.778, 20.108], [4.224, 2.572, 22.732], [1.497, 9.571, 22.529], [9.147, 4.321, 24.539], [5.333, 0.82, 23.013], [10.455, 4.668, 16.009], [0.99, 6.075, 20.356], [1.454, 4.323, 24.494], [10.453, 9.177, 17.947], [9.471, 6.073, 22.729], [10.366, 9.62, 15.189], [1.894, 7.66, 12.705], [5.563, 6.805, 16.574], [0.805, 1.646, 13.468], [8.506, 7.991, 17.5], [8.098, 1.459, 11.881], [6.53, 10.351, 13.422], [7.074, 2.425, 15.83], [2.341, 10.241, 17.061], [1.035, 2.861, 16.655], [2.586, 3.181, 14.413], [5.004, 2.687, 15.048], [8.014, 4.972, 13.659], [5.168, 8.043, 20.818], [6.46, 4.983, 12.008], [0.206, 4.168, 20.817], [7.736, 3.066, 19.679], [8.347, 4.31, 15.892], [3.738, 2.247, 16.849], [1.189, 2.454, 18.896]]}, "structure_after_r2SCAN": {"cell_angstrom": [10.5, 10.5, 30.0], "elements": "O O Si O O Si O Si Si O O O Si O O O O O O O O O O Si O O O O O Si Si O Si Si O O O O Si O O O O Si Si O Si Si Si O O Si Si O Si O O O Si O O O Si O Si O O Si O O O Si O O Hf O O O Hf O Hf O O O O O O Hf O O Hf O O O O O Hf O Hf O Hf O Hf O Hf Hf O Hf Hf Hf O Hf O O Hf O O Hf O Hf O Hf O O O O O O O O Hf Hf O Hf O O O O Hf O Hf O O O Tb O Tb Tb Tb O O O O Tb O Tb O O Tb O O Tb O O", "tags": "10111001000001111011110001100110010111100010001010000010110100100001101012122121121112211211112112221122221222212121212211221221111211122221121211111111111111111111", "positions_angstrom": [[6.668, 7.289, 11.537], [4.267, 9.809, 9.063], [1.781, 2.522, 10.544], [9.967, 3.556, 13.67], [2.37, 2.82, 12.012], [1.011, 0.326, 7.016], [6.202, 9.382, 7.143], [8.174, 10.546, 12.521], [4.406, 6.244, 7.484], [1.91, 1.123, 5.914], [3.037, 5.492, 7.875], [6.726, 3.792, 5.455], [10.164, 8.204, 6.903], [1.097, 6.594, 10.426], [2.719, 7.954, 17.199], [1.73, 10.257, 13.432], [9.12, 4.071, 11.255], [7.624, 4.59, 7.873], [2.446, 9.484, 10.908], [6.853, 8.418, 17.878], [2.737, 1.358, 10.034], [0.249, 2.027, 10.966], [8.337, 10.475, 8.133], [10.288, 6.881, 9.444], [7.386, 8.302, 9.182], [1.791, 3.821, 9.596], [8.29, 9.457, 11.333], [5.408, 3.419, 7.737], [9.9, 5.67, 8.439], [2.622, 9.275, 12.528], [5.473, 9.642, 14.009], [10.489, 1.35, 7.721], [3.357, 1.663, 6.441], [1.337, 6.429, 12.049], [8.288, 2.269, 6.801], [10.416, 5.97, 12.699], [2.465, 5.317, 12.487], [4.644, 3.972, 13.107], [7.805, 8.034, 10.708], [9.252, 4.658, 5.951], [2.946, 2.609, 7.722], [0.332, 9.541, 6.29], [4.174, 9.458, 12.989], [2.288, 4.052, 8.05], [7.985, 3.82, 6.483], [8.599, 2.178, 9.437], [9.137, 2.49, 10.894], [4.647, 9.438, 7.522], [2.819, 10.314, 9.583], [0.233, 6.815, 6.268], [1.908, 10.267, 8.24], [6.268, 4.406, 8.726], [8.918, 1.454, 8.04], [4.84, 5.424, 6.119], [2.148, 9.36, 17.756], [10.433, 8.205, 8.517], [0.217, 1.329, 15.59], [6.395, 4.036, 10.262], [7.622, 9.087, 7.796], [9.109, 7.066, 10.533], [4.16, 0.255, 6.669], [5.475, 5.844, 8.693], [9.368, 4.72, 12.759], [4.175, 7.852, 7.275], [10.364, 5.351, 6.906], [8.543, 8.26, 6.744], [1.026, 4.237, 7.049], [3.013, 3.897, 13.085], [4.751, 9.94, 18.842], [4.233, 2.712, 5.525], [9.473, 10.481, 13.455], [5.255, 3.833, 6.14], [2.854, 4.882, 17.004], [7.243, 1.069, 24.33], [6.565, 2.813, 20.282], [7.246, 4.568, 24.339], [1.992, 1.067, 24.33], [9.561, 0.91, 18.75], [3.287, 9.809, 23.961], [0.579, 8.042, 20.746], [4.862, 6.351, 20.231], [10.013, 2.817, 22.57], [8.762, 9.06, 19.577], [4.776, 2.918, 19.195], [9.819, 3.062, 17.45], [9.684, 8.069, 24.382], [7.291, 6.315, 22.378], [4.55, 4.268, 17.637], [5.29, 6.018, 18.346], [7.288, 9.818, 22.372], [1.413, 6.37, 16.71], [10.973, 1.198, 20.751], [5.197, 0.323, 15.163], [6.278, 0.886, 20.698], [7.292, 2.825, 22.376], [11.062, 6.41, 18.462], [8.714, 1.189, 16.894], [2.04, 6.313, 22.378], [3.29, 2.812, 23.964], [7.244, 8.07, 24.331], [6.848, 9.666, 19.436], [8.117, 6.26, 16.549], [8.539, 9.815, 23.956], [4.76, 9.811, 22.57], [0.626, 1.066, 22.856], [8.54, 2.815, 23.96], [5.895, 4.662, 20.818], [8.54, 6.316, 23.963], [3.288, 6.31, 23.965], [0.625, 8.066, 22.857], [4.433, 8.063, 24.388], [4.836, 0.556, 17.148], [4.438, 4.561, 24.39], [3.234, 7.57, 20.306], [5.874, 8.063, 22.86], [3.505, 1.112, 20.821], [4.762, 6.313, 22.577], [10.189, 2.747, 19.461], [1.991, 8.062, 24.333], [0.628, 4.566, 22.86], [2.154, 9.763, 19.354], [10.583, 9.91, 19.839], [9.684, 1.063, 24.381], [10.011, 9.817, 22.564], [8.809, 9.827, 16.244], [4.432, 1.058, 24.383], [2.042, 2.822, 22.377], [5.782, 8.253, 14.709], [6.846, 0.758, 17.876], [5.695, 4.639, 16.023], [3.768, 9.675, 20.567], [5.879, 4.565, 22.864], [10.631, 7.54, 15.778], [2.876, 2.901, 20.362], [3.283, 4.998, 20.032], [4.764, 2.815, 22.576], [2.038, 9.814, 22.374], [9.688, 4.564, 24.384], [5.874, 1.063, 22.858], [11.018, 4.789, 15.899], [1.553, 6.317, 20.229], [1.995, 4.565, 24.338], [11.003, 9.38, 17.717], [10.012, 6.316, 22.574], [10.674, 9.585, 15.116], [1.954, 7.779, 12.727], [6.114, 6.944, 16.425], [0.662, 1.734, 13.484], [9.082, 7.965, 17.538], [8.281, 1.596, 11.922], [6.701, 10.39, 13.191], [7.67, 2.454, 15.648], [2.847, 10.572, 16.93], [1.52, 2.942, 16.548], [2.442, 3.178, 14.407], [5.659, 2.764, 14.866], [7.91, 5.043, 13.409], [5.705, 8.275, 20.665], [6.233, 5.276, 11.992], [0.728, 4.405, 20.664], [8.29, 3.285, 19.639], [8.895, 4.4, 15.786], [4.366, 2.414, 16.63], [1.745, 2.68, 18.777]]}, "notes_on_the_results": {"known_limit": "Where our DFT code holds a lanthanide's 4f shell in the core, it uses pslibrary's PAW files with an added f projector. That projector was set by agreement with VASP, so a repeat in VASP isn't wholly independent. "}, "run_times": ["melt and quench of 2 cells with the learned potential PET-MAD, 64 runs (164 atoms): 2,140 to 5,360 s each on 4 vCPUs (AMD EPYC, Intel Xeon).", "r²SCAN relaxation in our DFT code, 128 runs (164 atoms): 125 to 1,209 s each on 16 vCPUs (AMD EPYC, Intel Xeon).", "HSE06 single point in our DFT code, 4 runs (164 atoms): 485 to 1,834 s each on 16 vCPUs (AMD EPYC, Intel Xeon)."]}